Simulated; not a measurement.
{"material": "amorphous Cu₆₆Ir₂₀Al₈Zr₆", "family": "amorphous metals", "design": {"base": "Cu", "second": "Al", "second_percent": 8, "third": "Ir", "third_percent": 20, "fourth": "Zr", "fourth_percent": 6}, "nominal_atomic_percent": {"Al": 8.0, "Cu": 66.0, "Ir": 20.0, "Zr": 6.0}, "method": "One cell of this glass, which learned potentials quenched from the melt and DFT then relaxed. One cell's values scatter about the glass's. So fast a quench leaves more disorder than a real glass has, and the composition may really crystallise or unmix. VASP then calculated the cells in r²SCAN at one k-point, without spin. A cell counts as relaxed if no force is over 0.15 eV/Å. For the moduli, our DFT code relaxed the atoms of this cell further, to a tolerance of 0.01 eV/Å, in r²SCAN at one k-point, at VASP's volume and with spin treated as in VASP. No atom moved by more than 0.04 Å. Our DFT code then relaxed the atoms again under each of six strains, at ±1%. A cell gives no moduli if an atom then moves by over 0.15 Å. One k-point is coarse for a metal, so a finer mesh could move the moduli either way. The moduli are Voigt's averages, an upper bound. Neighbours are counted within the mean of their solid-angle shells, and their means are over the atoms. The mean bond length averages each kind of bond's median. The formation energy is from the elements' crystals and molecules, whose runs had their own cutoff and k-meshes, with no correction.", "check_against_measurements": {"summary": "Against measurements on amorphous metals, this method's mean error, and its root-mean-square error in a change, were: density 3% high and 9% (31 cases); Young's modulus 9% low and 17% (58 cases, and 2 with no value). Over amorphous materials of all sorts, they were 1% high and 2% for 50 bond lengths, and 1% high and 13% for 53 coordination numbers. No formation energy or thermal conductivity was compared. Magnetisations were compared almost only for alloys rich in Fe, Co and Ni. The spins start parallel, so a dilute alloy can keep a moment here and really be no ferromagnet, as Co₄₅Y₅₅ did, with 0.12 T. Moduli for which DFT relaxed the atoms under strain, as here, weren't compared with measurements. In those that were, a learned potential proposed how the atoms shift, which relaxes them less fully, and so gives stiffer values. So this record's method is probably further below measured moduli, on average, than that comparison shows.", "properties": {"density": {"bar": "missed, with an error in a change of 9%, against a bar of 5.5% and 80% for predicting no change", "least_change_taken_as_resolved": "10%"}, "Young's modulus": {"bar": "unchecked", "least_change_taken_as_resolved": "22%"}}}, "caution": "Some of these results are doubtful; see the notes after them.", "atoms_in_the_cell": {"Al": 8, "Cu": 66, "Ir": 20, "Zr": 6}, "density_g_per_cm3": 11.066, "youngs_modulus_gpa": 97.481, "mean_coordination": 12.02, "mean_bond_length_angstrom": 2.635, "formation_energy_ev_per_atom": -0.117, "bulk_modulus_gpa": 165.38, "shear_modulus_gpa": 34.771, "failures": [], "structure_from_the_learned_potential": {"cubic_cell_side_angstrom": 10.968, "positions_angstrom": {"Al": [[2.695, 0.679, 6.961], [3.364, 7.393, 1.118], [9.544, 4.035, 2.377], [1.343, 7.585, 9.852], [10.875, 7.668, 6.984], [6.289, 6.257, 3.286], [4.414, 5.315, 8.04], [4.207, 7.708, 6.746]], "Cu": [[6.166, 8.609, 4.548], [8.39, 7.673, 5.359], [6.585, 2.642, 8.864], [9.896, 0.232, 8.744], [9.134, 5.527, 6.452], [1.18, 5.744, 0.956], [0.006, 1.786, 10.268], [5.518, 9.167, 10.762], [5.782, 6.774, 0.294], [5.333, 3.663, 6.429], [0.218, 10.143, 10.727], [2.824, 9.644, 10.812], [3.318, 3.089, 0.864], [7.177, 10.036, 1.642], [3.976, 0.698, 9.632], [8.454, 2.095, 3.776], [3.307, 5.294, 2.359], [8.15, 5.822, 9.863], [6.528, 8.673, 6.883], [2.783, 3.32, 3.463], [8.064, 8.051, 2.878], [5.355, 4.562, 1.341], [10.083, 6.984, 0.102], [8.741, 10.449, 10.813], [1.375, 2.642, 5.271], [10.918, 6.29, 4.929], [7.827, 8.089, 0.167], [7.505, 2.341, 6.614], [7.028, 3.774, 2.82], [9.894, 8.682, 9.215], [7.437, 9.276, 9.065], [9.224, 0.083, 2.586], [5.963, 4.734, 9.944], [8.366, 7.262, 7.85], [9.722, 9.003, 1.456], [9.556, 1.947, 1.207], [7.614, 3.586, 0.353], [8.391, 1.699, 10.161], [5.505, 8.422, 2.134], [4.193, 3.086, 9.294], [7.571, 0.517, 8.114], [6.212, 7.05, 8.766], [0.959, 3.097, 1.279], [6.396, 0.333, 10.233], [7.096, 4.845, 7.763], [3.869, 1.684, 4.956], [1.601, 0.187, 9.126], [7.114, 1.448, 1.759], [5.521, 2.38, 0.152], [0.789, 4.626, 3.291], [7.434, 4.176, 5.202], [2.577, 1.217, 2.62], [1.04, 8.413, 1.229], [6.221, 2.106, 4.601], [6.606, 0.024, 5.994], [10.269, 6.659, 2.444], [2.672, 9.233, 8.009], [2.132, 1.0, 0.325], [5.081, 9.935, 8.346], [5.054, 1.374, 7.356], [8.673, 5.769, 3.985], [4.892, 2.338, 2.604], [8.039, 10.076, 4.339], [9.942, 3.751, 4.935], [4.968, 4.331, 4.108], [0.657, 10.76, 2.057]], "Ir": [[0.541, 1.982, 7.663], [7.953, 5.843, 1.479], [2.948, 3.238, 7.146], [3.931, 7.695, 9.536], [2.181, 6.404, 7.796], [3.478, 5.327, 10.576], [4.591, 0.172, 1.184], [4.135, 7.229, 4.066], [1.493, 0.052, 4.688], [10.063, 4.271, 10.87], [0.512, 10.135, 7.038], [1.639, 7.1, 3.216], [0.508, 4.488, 6.845], [6.092, 6.262, 5.915], [0.02, 1.913, 3.348], [10.523, 6.038, 8.801], [5.556, 10.883, 3.563], [1.945, 8.337, 5.583], [4.182, 10.05, 5.757], [8.916, 9.648, 6.788]], "Zr": [[2.683, 5.386, 5.367], [3.146, 9.599, 3.178], [10.727, 9.031, 4.167], [9.93, 0.98, 5.79], [1.502, 4.047, 9.442], [9.405, 3.453, 8.398]]}}, "structure_relaxed_by_dft": {"cubic_cell_side_angstrom": 10.972, "positions_angstrom": {"Al": [[2.644, 0.666, 6.948], [3.338, 7.33, 1.095], [9.651, 4.081, 2.385], [1.235, 7.807, 9.807], [10.695, 7.76, 6.94], [6.387, 6.247, 3.428], [4.221, 5.371, 8.115], [4.164, 7.784, 6.799]], "Cu": [[6.087, 8.689, 4.518], [8.21, 7.578, 5.359], [6.609, 2.618, 8.727], [9.852, 0.265, 8.73], [9.225, 5.541, 6.465], [1.217, 5.722, 0.969], [0.016, 1.837, 10.254], [5.398, 9.108, 10.741], [5.788, 6.722, 0.231], [5.363, 3.654, 6.563], [0.173, 10.149, 10.781], [2.822, 9.634, 10.837], [3.413, 2.915, 0.81], [7.137, 10.049, 1.681], [3.944, 0.686, 9.593], [8.454, 2.079, 3.841], [3.36, 5.237, 2.349], [8.161, 5.881, 9.911], [6.513, 8.657, 6.85], [2.83, 3.299, 3.46], [8.052, 8.039, 2.9], [5.464, 4.539, 1.371], [10.101, 7.038, 0.107], [8.71, 10.462, 10.827], [1.396, 2.628, 5.263], [0.079, 6.292, 5.007], [7.785, 8.11, 0.238], [7.628, 2.299, 6.538], [7.128, 3.785, 2.862], [9.864, 8.759, 9.168], [7.435, 9.216, 9.07], [9.265, 0.151, 2.537], [6.026, 4.676, 9.906], [8.315, 7.24, 7.869], [9.706, 9.03, 1.497], [9.561, 2.035, 1.16], [7.708, 3.643, 0.351], [8.308, 1.701, 10.15], [5.523, 8.362, 2.101], [4.26, 3.064, 9.241], [7.532, 0.443, 8.067], [6.104, 7.043, 8.736], [1.022, 3.11, 1.271], [6.382, 0.241, 10.217], [7.151, 4.91, 7.743], [3.849, 1.635, 4.93], [1.524, 0.188, 9.161], [7.145, 1.459, 1.75], [5.648, 2.373, 0.072], [0.839, 4.596, 3.398], [7.438, 4.259, 5.252], [2.611, 1.183, 2.638], [1.055, 8.44, 1.267], [6.195, 2.142, 4.643], [6.576, 10.965, 5.922], [10.3, 6.685, 2.44], [2.707, 9.355, 8.057], [2.097, 0.947, 0.353], [5.108, 9.905, 8.342], [5.026, 1.317, 7.293], [8.82, 5.742, 4.005], [4.949, 2.357, 2.589], [8.005, 10.106, 4.235], [9.971, 3.706, 5.032], [5.023, 4.302, 4.127], [0.659, 10.752, 2.117]], "Ir": [[0.548, 1.995, 7.685], [7.963, 5.857, 1.521], [2.953, 3.174, 7.152], [3.767, 7.599, 9.537], [1.972, 6.688, 7.674], [3.602, 5.195, 10.668], [4.604, 0.198, 1.119], [4.165, 7.178, 4.006], [1.47, 0.007, 4.655], [10.139, 4.358, 10.873], [0.512, 10.142, 7.061], [1.669, 7.07, 3.201], [0.61, 4.513, 6.886], [5.828, 6.182, 6.005], [10.965, 1.959, 3.336], [10.544, 6.073, 8.802], [5.462, 10.959, 3.525], [1.951, 8.374, 5.526], [4.137, 10.067, 5.782], [8.895, 9.625, 6.68]], "Zr": [[2.836, 5.371, 5.435], [3.165, 9.574, 3.177], [10.655, 8.983, 4.199], [9.96, 0.934, 5.779], [1.586, 4.113, 9.462], [9.441, 3.477, 8.412]]}}, "notes_on_the_results": {"known_limit": "A later test found that the cells of amorphous Cu₆₆Ir₂₀Al₈Zr₆ have partly unmixed. On average, Cu is 81% of the atoms in a cell's richer half and 49% in the other, where a random mix would give about 74% and 58%. The means over the cells may therefore depend on their size, and needn't be a uniform film's."}, "run_times": ["tight r²SCAN relaxation in our DFT code, 6 runs (100 atoms): 45 to 126 s each on 16 vCPUs (AMD EPYC, Intel Xeon).", "r²SCAN relaxations in our DFT code at a strain of each sign, 14 runs (100 atoms): 78 to 369 s each on 16 vCPUs (AMD EPYC, Intel Xeon)."]}